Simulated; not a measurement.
{"formula": "InBr2F", "space_group": "Immm", "property": "one free layer's structure and bands, and the energy to peel it off the crystal", "method": {"name": "r²SCAN+rVV10, with HSE06 for the gap that is marked so", "program": "dft", "known_error": "In our tests its exfoliation energies lay within the wide scatter of measurements for three crystals and 35% under the one measurement for a fourth, the gaps of 11 monolayers were on average a fifth narrower than tunnelling spectra give on a substrate (which itself narrows them), and the ionisation energies of three dichalcogenides were within 0.15 eV of the usual values on a substrate, so that with the narrow gaps their affinities came out 0.4 to 0.6 eV too large, while wide-gap BN's ionisation energy was 1.5 eV too small. Those tests were all without HSE06."}, "notes": ["X lies along the layer's a, and Y along its b.", "The layer's values leave out spin–orbit coupling.", "The shortest contact between the crystal's layers is Br–Br.", "The layer was relaxed with about 14 Å of vacuum between its images, keeping its symmetry, and wasn't tested for distortions or unstable vibrations. Its cell is converged to about 0.3% by its stress, with any steps made between relaxations in fixed cells.", "The space group and the ground state are the bulk crystal's, as are the sizes of the errors in the later notes, though their warnings about the method hold for the layer too.", "The remaining notes are on the crystal's structure and ground state.", "The gap of a halide in r²SCAN+rVV10 is typically 25 to 35% too narrow, by our tests."], "caution": "Some of these results are doubtful; see the notes after them.", "structure": {"free_layer": {"layer_group_in_its_standard_setting": "pmmm", "cell": {"a": 3.797, "b": 4.204, "gamma": 90.0}, "columns": ["element", "x", "y", "height_Å"], "atoms": [["In", 0.0, 0.0, 0.0], ["Br", 0.5, 0.0, -1.865], ["Br", 0.5, 0.0, 1.865], ["F", 0.0, 0.5, 0.0]], "relaxed_in": "r²SCAN+rVV10"}, "bulk_crystal": {"cell": {"a": 3.812, "b": 4.205, "c": 12.656}, "sites": [["In", "2a", 0, 0, 0], ["Br", "4j", 0.5, 0, 0.1469], ["F", "2d", 0.5, 0, 0.5]], "relaxed_in": "r²SCAN+rVV10", "starting_structure": "a calculated one from the Alexandria database"}}, "values": {"exfoliation_energy_meV_per_Å2": 12.6, "exfoliation_energy_meV_per_atom": 51, "layer_band_gap_eV": 3.45, "layer_gap_is_direct": true, "layer_valence_top_at": "X", "layer_conduction_bottom_at": "X", "layer_band_gap_hse06_eV": 4.22, "layer_ionisation_energy_eV": 7.6, "layer_electron_affinity_eV": 4.15, "layer_magnetic_order": "none", "layer_thickness_between_outermost_nuclei_Å": 3.73, "layer_strain_when_freed_percent": {"least": -0.4, "greatest": 0.0}, "layer_spacing_in_the_crystal_Å": 6.33, "shortest_contact_between_layers_Å": 3.86}, "ground_state": {"method": "r²SCAN+rVV10", "program": "dft", "energy_above_hull_meV_per_atom": 8, "magnetic_order": "none"}, "notes_on_the_results": {"notes": ["Where the edges lie is less sure than the gap, since other valleys may come close.", "In HSE06, by the DFT code, at the same positions and without spin–orbit coupling, the layer's gap is 4.22 eV, direct or nearly so. The crystal's gap in HSE06 is 3.72 eV."]}, "run_times": {"this_property": ["r²SCAN+rVV10 single point, 5 runs (4 atoms): from 5 s (180 k-points) to 6 s (36 k-points, cell with vacuum) on 4 vCPUs (AMD EPYC), summing to 28 s.", "r²SCAN+rVV10 relaxation in a fixed cell, 4 runs (4 atoms, 36 k-points, cell with vacuum, 4 steps): 8 to 10 s each on 4 vCPUs (AMD EPYC), summing to 35 s.", "r²SCAN+rVV10 single point with band energies, 3 runs (4 atoms, 36 k-points, cell with vacuum): from 7 s (bands at 46 k-points) to 23 s (bands at 60 k-points) on 4 vCPUs, summing to 51 s.", "HSE06 single point with band energies, 2 runs (4 atoms): 7 s (64 k-points, bands at 3 k-points) and 9 s (30 k-points, bands at 4 k-points) on 16 vCPUs.", "Together these used 12 vCPU-minutes."]}}